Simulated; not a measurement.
{"formula": "Cs2AgBiCl6", "space_group": "Fm-3m", "property": "the band gap in LAK, TASK, mTASK or HLE17, semilocal stand-ins for a hybrid", "method": {"name": "a meta-GGA made for gaps, starting from the crystal as relaxed in r²SCAN+rVV10", "program": "VASP 6.6.1", "settings": {"functional": "HLE17"}, "run_in": "HLE17", "in_general": "Each meta-GGA is self-consistent on the ground state's structure and magnetic order, without spin–orbit coupling. In our tests against measured gaps, mean errors for s–p semiconductors and wide-gap insulators were: TASK +0.1 and −0.5 eV, mTASK +0.4 and +0.5, LAK −0.2 and −2.4, HLE17 −0.3 and −1.7, and r²SCAN −0.6 and −2.5. All were low for oxides with empty d shells, and TASK averaged −0.7 in oxides and fluorides. VASP gives the levels, and our own scripts find the band edges. Any check in GPAW calls Libxc through a wrapper of our own for LAK and HLE17, and makes some of its PAW files afresh.", "caveats": ["HLE17's authors scaled its exchange and correlation empirically, partly to match semiconductors' measured band gaps, and this crystal may have been among those used."]}, "structure": {"cell": {"a": 10.719}, "sites": [["Cs", "8c", 0.25, 0.25, 0.25], ["Ag", "4a", 0, 0, 0], ["Bi", "4b", 0.5, 0.5, 0.5], ["Cl", "24e", 0.2486, 0, 0]], "relaxed_in": "r²SCAN+rVV10", "starting_structure": "a measured one from the Crystallography Open Database"}, "values": {"band_gap_in_HLE17_in_eV": 2.77, "excess_of_the_least_direct_gap_over_the_band_gap_in_HLE17_in_eV": 0.86}, "notes_on_the_results": {"notes": ["Band gap in HLE17, by VASP, on the structure that r²SCAN+rVV10 gave: 2.77 eV, indirect, from X to L. The least direct gap is 3.63 eV, at a point near k = (0.78, 0.44, 0.22). Here k is in the reciprocal axes of the conventional cell.", "Band gap in r²SCAN+rVV10 itself, by our DFT code in the ground state: 2.13 eV, indirect, from X to L."]}, "run_times": {"this_calculation": ["VASP, HLE17 ground state and band-edge search (10 atoms, 3×3×3 k-mesh): 2.3 min on 16 vCPUs (Intel Xeon)."]}}